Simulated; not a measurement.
{"material": "amorphous Si₉₄Zr₆ oxynitride with 91% N", "family": "silicate glasses and oxynitrides", "design": {"base": "Si", "second": "Zr", "second_percent": 6, "third": null, "third_percent": 0, "fourth": null, "fourth_percent": 0, "nitrogen": 91}, "nominal_atomic_percent": {"N": 52.68, "O": 5.21, "Si": 39.59, "Zr": 2.53}, "method": "The learned potential PET-MAD-S 1.6 cooled 6 melts of about 101 atoms (starting temperature 3500 to 4400 K) at 77 to 96 K/ps, with its pressure corrected to DFT's, to 45% of their starting temperature, and then to 300 K in a few ps. r²SCAN+rVV10 then relaxed each glass's atoms and volume at 0 K. Springs kept the hot anions from pairing. So fast a quench leaves more disorder than a real glass has, and the composition may really crystallise or unmix. VASP then calculated the cells in r²SCAN+rVV10 at one k-point, without spin. A cell counts as relaxed if no force is over 0.15 eV/Å. A learned potential proposes how the ions follow a strain or a field, and directions in which it slides are pinned. That can leave one cell's modulus a fifth too high. The moduli are Voigt's averages, an upper bound. Neighbours are counted within 1.32 times the cation's usual distance to its three nearest anions, and their means are over the cations. The mean bond length averages each kind of bond's median. The formation energy is from the elements' crystals and molecules, whose runs had their own cutoff and k-meshes, with no correction. The electrons' responses are plain r²SCAN's. The spectrum is of independent electrons on a finer mesh, with the empty bands raised by HSE06's shift. Tauc's line is fitted where α is 30,000 to 200,000 per cm, and no gap is given where it ends well below the cells' lowest transitions. The index is at 633 nm, from ε∞ in a finite field, with that spectrum's dispersion.", "check_against_measurements": {"summary": "Against measurements on dense films and bulk glasses of oxides and oxynitrides, this method's mean error, and its root-mean-square error in a change, were: density 1% low and 5% (45 cases); Young's modulus 18% low and 21% (29 cases); index 1% high and 3% (34 cases); dielectric constant κ 3% low and 37% (76 cases); Tauc gap 13% low and 23% (31 cases, and 1 with no value). Over amorphous materials of all sorts, they were 1% high and 2% for 50 bond lengths, and 1% high and 13% for 53 coordination numbers. No formation energy or thermal conductivity was compared.", "properties": {"density": {"bar": "met", "least_change_taken_as_resolved": "12%"}, "Young's modulus": {"bar": "missed, with an error in a change of 21% (23% among films), against a bar of 11% and 64% for predicting no change", "least_change_taken_as_resolved": "26%"}, "refractive index": {"bar": "missed, with an error in a change of 4.1% among films, against a bar of 3.5% and 19% for predicting no change", "least_change_taken_as_resolved": "7%"}, "dielectric constant κ": {"bar": "missed, with an error in a change of 37% (45% among films), against a bar of 15% and 90% for predicting no change", "least_change_taken_as_resolved": "45%"}, "Tauc gap": {"bar": "missed, with an error in a change of 23%, against a bar of 9% and 39% for predicting no change", "least_change_taken_as_resolved": "26%"}, "mean bond length": {"bar": "missed, with an error in a change of 2.7% among films, against a bar of 2% and 22% for predicting no change", "least_change_taken_as_resolved": "4%"}, "mean coordination number": {"bar": "missed, with an error in a change of 13% (15% among films), against a bar of 10% and 69% for predicting no change", "least_change_taken_as_resolved": "17%"}}}, "density_g_per_cm3": {"mean": 3.265, "standard_error": 0.023, "cells": 6}, "youngs_modulus_gpa": {"mean": 242.807, "standard_error": 4.119, "cells": 6}, "refractive_index": {"mean": 2.08, "standard_error": 0.01, "cells": 4}, "static_dielectric_constant": {"mean": 9.683, "standard_error": 0.413, "cells": 4}, "tauc_gap_ev": {"mean": 3.748, "standard_error": 0.075, "cells": 4}, "mean_coordination": {"mean": 4.129, "standard_error": 0.03, "cells": 6}, "mean_bond_length_angstrom": {"mean": 1.777, "standard_error": 0.008, "cells": 6}, "formation_energy_ev_per_atom": {"mean": -1.263, "standard_error": 0.011, "cells": 6}, "reuss_lower_bound_on_youngs_modulus_gpa": 229.6, "neighbours": {"N": {"Si": {"number": 2.819, "median_distance_angstrom": 1.741}, "Zr": {"number": 0.266, "median_distance_angstrom": 2.228}}, "O": {"Si": {"number": 2.031, "median_distance_angstrom": 1.643}, "Zr": {"number": 0.156, "median_distance_angstrom": 2.296}}, "Si": {"N": {"number": 3.743, "median_distance_angstrom": 1.741}, "O": {"number": 0.27, "median_distance_angstrom": 1.643}}, "Zr": {"N": {"number": 5.667, "median_distance_angstrom": 2.228}, "O": {"number": 0.333, "median_distance_angstrom": 2.296}}}, "spectrum": {"note": "Near and below the gap it includes the defect states that so fast a quench leaves.", "photon_energy_ev": [2.7, 3.2, 3.7, 4.2, 4.7, 5.2, 5.7, 6.2, 6.7], "epsilon_2": [0.0, 0.003, 0.05, 0.113, 0.368, 0.79, 1.162, 1.562, 2.008]}, "notes_on_the_results": {"remarks": ["HSE06's highest filled and lowest empty levels at Γ, which may be a defect's, lie 3.55, 4.23, 4.04, 3.12 eV apart in the cells. It puts the six levels on each side of the gap 0.96 eV further apart, on average, than r²SCAN does.", "Tauc's line is fitted to the cells' mean r²SCAN spectrum of independent electrons, raised by that much, where α is 30,000 to 200,000 cm⁻¹. α first reaches 10,000 cm⁻¹ at 4.05 eV and 100,000 cm⁻¹ at 5.30 eV.", "The cells' own indices are 2.073, 2.061, 2.107, 2.080, and those cells' mean density is 3.266 g/cm³."]}, "run_times": ["melt and quench on the learned potential PET-MAD-S 1.6 (with VASP's single points, to correct its pressure), 6 runs (100 to 102 atoms): 6,514 to 6,930 s each on 4 vCPUs (AMD EPYC).", "r²SCAN+rVV10 relaxation in VASP, 6 runs (100 to 102 atoms): 202 to 296 s each on 16 vCPUs (AMD EPYC, Intel Xeon).", "r²SCAN response to a field in VASP, 4 runs (100 to 102 atoms): 474 to 1,541 s each on 16 vCPUs (AMD EPYC, Intel Xeon).", "r²SCAN+rVV10 force constants in VASP, 4 runs (100 to 102 atoms): 365 to 477 s each on 16 vCPUs (AMD EPYC).", "r²SCAN+rVV10 elastic constants in VASP, 6 runs (100 to 102 atoms): 622 to 1,457 s each on 16 vCPUs (AMD EPYC, Intel Xeon).", "HSE06 levels in VASP, 4 runs (100 to 102 atoms): 122 to 154 s each on 16 vCPUs (AMD EPYC, Intel Xeon).", "r²SCAN optical spectrum in VASP, 4 runs (100 to 102 atoms): 373 to 548 s each on 16 vCPUs (AMD EPYC, Intel Xeon)."]}